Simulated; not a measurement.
{"formula": "Al2VO5", "space_group": "Cmcm", "property": "Bader charges", "method": {"name": "r²SCAN+U (U = 1 eV on V), with Bader's analysis of the density", "program": "our DFT code", "known_error": "In our tests on over 100 crystals, our DFT code's and VASP's mean charges of an element differed by 0.01 e in the median, and by about 0.3 e at most, in perchlorates, where our DFT code's match a calculation with all the electrons."}, "notes": ["Sites are numbered by element in the order of the structure's list, and are given only where an element's atoms differ by 0.05 e or more.", "A Bader charge is not an oxidation state: in a salt it's usually smaller, and in an alloy it also counts how the atoms share the space.", "Our own script averages the atoms' charges, and gives any maximum of the density on a bond between two like atoms of a non-metal or metalloid to those atoms.", "The remaining notes are on the crystal's structure and ground state.", "r²SCAN+U can choose the wrong magnetic order, or give one to a crystal that really has none.", "A U can give moments to a compound with one d electron that really has none, as it does the metal SrVO₃, and VO₂, whose ions really pair."], "caution": "The crystal's structure or ground state is in some doubt; see the notes after the results.", "structure": {"cell": {"a": 3.546, "b": 9.329, "c": 9.71}, "sites": [["Al", "8f", 0, 0.1411, 0.0552], ["V", "4c", 0, 0.8209, 0.25], ["O", "4c", 0, 0.2468, 0.25], ["O", "8f", 0, 0.0451, 0.6158], ["O", "8f", 0, 0.3122, 0.569]], "relaxed_in": "r²SCAN+U (U = 1 eV on V)", "starting_structure": "a calculated one from the Alexandria database"}, "values": {"mean_charges_e": {"Al": 2.59, "V": 2.22, "O": -1.48}, "charges_of_unlike_sites_e": {"O1": -1.34, "O2": -1.4, "O3": -1.63}, "mean_basin_volumes_Å3": {"Al": 3.2, "V": 7.1, "O": 13.3}}, "ground_state": {"method": "r²SCAN+U", "program": "our DFT code", "energy_above_hull_meV_per_atom": 39, "magnetic_order": "ferromagnetic", "kind_of_order_is_decided_in_this_method": false}, "notes_on_the_results": {"notes": ["The remaining notes are on the crystal's structure and ground state.", "The magnetic order is undecided, since the lowest states are too close to rank with confidence.", "The gap depends on the order: in r²SCAN+U and on the same k-points, another state, with opposed spins and no net moment, has a gap that is 0.11 eV wider."]}, "run_times": {"this_property": ["Our DFT code, r²SCAN+U single point with Bader charges (16 atoms, 320 k-points, spin-polarised): 23 s on 16 vCPUs (AMD EPYC)."]}}